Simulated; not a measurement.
{"material": "amorphous Ga₀.₈La₀.₂O₁.₅ on GaN", "family": "amorphous insulators on GaN and silicon carbide", "design": {"channel": "GaN", "host": "Ga", "guest": "La", "share": 0.2, "nitrogen": 0}, "what": "one periodic stack of amorphous Ga₀.₈La₀.₂O₁.₅ and GaN(0001), with two interfaces", "formula": "Ga160La10H18N120O84", "method": "Quenched from the melt with the learned potential PET-MAD, and partly relaxed in r²SCAN with the channel's inner planes held. The barriers use this stack's line-up, HSE06 edges for the channel, and dielectric-dependent PBE0 edges for the vibrating glass. The channel is two mirrored halves, whose backs are capped with hydrogen and face each other across a gap.", "check_against_measurements": {"summary": "Barriers for holes were compared with 18 photoemission values from three groups, mostly of simple oxides on GaN. A change of insulator within one group's values was 0.63 eV off, against 1.03 eV for predicting no change, but among the metal oxides alone it was hardly better than predicting no change. Barriers for electrons failed the same check (1.6 eV off, no better than no change), and oxynitrides, the interface's own dipole and the other properties are unchecked.", "properties": {"barrier for holes": {"bar": "missed, with an error in a change of 0.63 eV, where 0.5 was allowed and predicting no change gives 1.03", "least_change_taken_as_resolved": "0.65 eV"}}, "failed": {"barrier for electrons": "an error in a change of 1.63 eV, against a bar of 0.50 and 1.60 for predicting no change"}}, "known_limit": "Against 12 measured cases on GaN and SiC, ten of this method's conduction edges were within about 0.8 eV, as often high as low. MgO's was about 3 eV too low, and that of an oxide of Al and Ti 1.5 eV too high. So a change in the barrier for electrons between insulators was no better than predicting none.", "caveats": ["By our own rule, a cell is partly crystallised if its cations' strongest Bragg peak is over half a perfect crystal's. Glassy ones have 0.15 to 0.4 of it, and some lie between.", "The hybrid's gaps of these glasses can miss those of real films by about 2 eV either way. Silica's is 9.9 eV against a measured 8.9 (Afanas'ev and Stesmans, 2000), and MgO's barriers on GaN are 2.3 eV for holes and 0.1 for electrons, against a measured 1.2 and 2.8 (Supardan and colleagues, 2019)."], "against_photoemission": "This very pair wasn't compared. In the check's Ga₂O₃ on GaN, the insulator's conduction edge over the channel's valence edge is 0.38 eV below one group's measured value, and the barrier for holes is within 0.1 eV of one group's measured value. This design may miss by another amount.", "quench_ps": 13.8, "partly_crystallised": false, "strongest_bragg_peak_of_the_cations": 0.174, "barriers_ev": {"electrons": 1.195, "holes": 0.705}, "r2scan_gap_at_one_k_point_ev": 1.514, "largest_force_left_ev_angstrom": 0.11, "structure_from_learned_potential": {"lattice_angstrom": [[9.567, 5.524, 0.0], [-9.567, 5.524, 0.0], [0.0, 0.0, 48.308]], "sites_fractional": [["Ga", 0.0056, 0.5018, 0.5797], ["Ga", 0.1737, 0.8335, 0.58], ["Ga", 0.002, 0.9963, 0.5808], ["Ga", 0.1693, 0.3304, 0.5802], ["Ga", 0.3401, 0.6661, 0.5783], ["Ga", 0.3301, 0.1643, 0.5847], ["Ga", 0.5049, 0.5019, 0.5799], ["Ga", 0.6704, 0.8368, 0.5802], ["Ga", 0.5001, 0.0007, 0.5819], ["Ga", 0.6682, 0.3335, 0.5788], ["Ga", 0.84, 0.6689, 0.5802], ["Ga", 0.8353, 0.17, 0.5801], ["N", 0.172, 0.6659, 0.5665], ["N", 0.3364, 0.0042, 0.5681], ["N", 0.167, 0.163, 0.5677], ["N", 0.3366, 0.4968, 0.567], ["N", 0.5036, 0.8369, 0.5671], ["N", 0.4981, 0.3311, 0.5685], ["N", 0.6725, 0.6696, 0.5672], ["N", 0.8372, 0.0037, 0.568], ["N", 0.6681, 0.1665, 0.5673], ["N", 0.8374, 0.5004, 0.5673], ["N", 0.0055, 0.8322, 0.5672], ["N", 0.0028, 0.3336, 0.5673], ["Ga", 0.1672, 0.6668, 0.5265], ["Ga", 0.3341, 0.0015, 0.5277], ["Ga", 0.1673, 0.1658, 0.5274], ["Ga", 0.3336, 0.4991, 0.5266], ["Ga", 0.5007, 0.8347, 0.5269], ["Ga", 0.4984, 0.332, 0.5275], ["Ga", 0.6675, 0.6672, 0.5269], ["Ga", 0.8342, 0.0007, 0.5272], ["Ga", 0.6665, 0.1659, 0.5269], ["Ga", 0.8341, 0.5003, 0.5268], ["Ga", 0.0009, 0.8333, 0.5269], ["Ga", 0.0004, 0.3332, 0.5269], ["N", 0.0, 0.5, 0.5138], ["N", 0.1667, 0.8333, 0.5138], ["N", 0.0, 0.0, 0.5138], ["N", 0.1667, 0.3333, 0.5138], ["N", 0.3333, 0.6667, 0.5138], ["N", 0.3333, 0.1667, 0.5138], ["N", 0.5, 0.5, 0.5138], ["N", 0.6667, 0.8333, 0.5138], ["N", 0.5, 0.0, 0.5138], ["N", 0.6667, 0.3333, 0.5138], ["N", 0.8333, 0.6667, 0.5138], ["N", 0.8333, 0.1667, 0.5138], ["Ga", 0.0, 0.5, 0.4733], ["Ga", 0.1667, 0.8333, 0.4733], ["Ga", 0.0, 0.0, 0.4733], ["Ga", 0.1667, 0.3333, 0.4733], ["Ga", 0.3333, 0.6667, 0.4733], ["Ga", 0.3333, 0.1667, 0.4733], ["Ga", 0.5, 0.5, 0.4733], ["Ga", 0.6667, 0.8333, 0.4733], ["Ga", 0.5, 0.0, 0.4733], ["Ga", 0.6667, 0.3333, 0.4733], ["Ga", 0.8333, 0.6667, 0.4733], ["Ga", 0.8333, 0.1667, 0.4733], ["N", 0.1667, 0.6667, 0.46], ["N", 0.3333, 1.0, 0.46], ["N", 0.1667, 0.1667, 0.46], ["N", 0.3333, 0.5, 0.46], ["N", 0.5, 0.8333, 0.46], ["N", 0.5, 0.3333, 0.46], ["N", 0.6667, 0.6667, 0.46], ["N", 0.8333, 1.0, 0.46], ["N", 0.6667, 0.1667, 0.46], ["N", 0.8333, 0.5, 0.46], ["N", 0.0, 0.8333, 0.46], ["N", 1.0, 0.3333, 0.46], ["Ga", 0.1667, 0.6667, 0.4195], ["Ga", 0.3333, 1.0, 0.4195], ["Ga", 0.1667, 0.1667, 0.4195], ["Ga", 0.3333, 0.5, 0.4195], ["Ga", 0.5, 0.8333, 0.4195], ["Ga", 0.5, 0.3333, 0.4195], ["Ga", 0.6667, 0.6667, 0.4195], ["Ga", 0.8333, 1.0, 0.4195], ["Ga", 0.6667, 0.1667, 0.4195], ["Ga", 0.8333, 0.5, 0.4195], ["Ga", 0.0, 0.8333, 0.4195], ["Ga", 1.0, 0.3333, 0.4195], ["N", 0.0, 0.5, 0.4063], ["N", 0.1667, 0.8333, 0.4063], ["N", 0.0, 0.0, 0.4063], ["N", 0.1667, 0.3333, 0.4063], ["N", 0.3333, 0.6667, 0.4063], ["N", 0.3333, 0.1667, 0.4063], ["N", 0.5, 0.5, 0.4063], ["N", 0.6667, 0.8333, 0.4063], ["N", 0.5, 0.0, 0.4063], ["N", 0.6667, 0.3333, 0.4063], ["N", 0.8333, 0.6667, 0.4063], ["N", 0.8333, 0.1667, 0.4063], ["Ga", 0.0, 0.5, 0.3658], ["Ga", 0.1667, 0.8333, 0.3658], ["Ga", 0.0, 0.0, 0.3658], ["Ga", 0.1667, 0.3333, 0.3658], ["Ga", 0.3333, 0.6667, 0.3658], ["Ga", 0.3333, 0.1667, 0.3658], ["Ga", 0.5, 0.5, 0.3658], ["Ga", 0.6667, 0.8333, 0.3658], ["Ga", 0.5, 0.0, 0.3658], ["Ga", 0.6667, 0.3333, 0.3658], ["Ga", 0.8333, 0.6667, 0.3658], ["Ga", 0.8333, 0.1667, 0.3658], ["N", 0.1667, 0.6667, 0.3525], ["N", 0.3333, 1.0, 0.3525], ["N", 0.1667, 0.1667, 0.3525], ["N", 0.3333, 0.5, 0.3525], ["N", 0.5, 0.8333, 0.3525], ["N", 0.5, 0.3333, 0.3525], ["N", 0.6667, 0.6667, 0.3525], ["N", 0.8333, 1.0, 0.3525], ["N", 0.6667, 0.1667, 0.3525], ["N", 0.8333, 0.5, 0.3525], ["N", 0.0, 0.8333, 0.3525], ["N", 1.0, 0.3333, 0.3525], ["H", 0.3333, 1.0, 0.3314], ["H", 0.1667, 0.1667, 0.3314], ["H", 0.3333, 0.5, 0.3314], ["H", 0.5, 0.8333, 0.3314], ["H", 0.6667, 0.6667, 0.3314], ["H", 0.6667, 0.1667, 0.3314], ["H", 0.8333, 0.5, 0.3314], ["H", 0.0, 0.8333, 0.3314], ["H", 1.0, 0.3333, 0.3314], ["Ga", 0.9933, 0.496, 0.0024], ["Ga", 0.1633, 0.8341, 0.9989], ["Ga", 0.9944, 0.9985, 0.0003], ["Ga", 0.1667, 0.3307, 0.9988], ["Ga", 0.3253, 0.6628, 0.0018], ["Ga", 0.3257, 0.1639, 0.0012], ["Ga", 0.4997, 0.5052, 0.999], ["Ga", 0.6659, 0.8348, 0.0021], ["Ga", 0.5005, 0.9978, 0.0023], ["Ga", 0.662, 0.3328, 0.0001], ["Ga", 0.8336, 0.667, 0.9981], ["Ga", 0.8339, 0.1737, 0.0029], ["N", 0.1615, 0.6679, 0.0138], ["N", 0.3309, 0.9987, 0.0131], ["N", 0.1617, 0.1647, 0.0134], ["N", 0.3317, 0.4981, 0.0129], ["N", 0.4951, 0.8284, 0.0135], ["N", 0.4941, 0.3349, 0.012], ["N", 0.6666, 0.6667, 0.0129], ["N", 0.8306, 0.0025, 0.0144], ["N", 0.6638, 0.1685, 0.0145], ["N", 0.8265, 0.4991, 0.0134], ["N", 0.9977, 0.8333, 0.0127], ["N", 0.0059, 0.336, 0.0141], ["Ga", 0.166, 0.6674, 0.054], ["Ga", 0.3322, 0.9993, 0.0538], ["Ga", 0.1658, 0.1666, 0.0539], ["Ga", 0.3332, 0.4991, 0.0536], ["Ga", 0.4995, 0.8325, 0.0543], ["Ga", 0.4995, 0.334, 0.0533], ["Ga", 0.6671, 0.6661, 0.0536], ["Ga", 0.8336, 0.0004, 0.0544], ["Ga", 0.6665, 0.1674, 0.0545], ["Ga", 0.832, 0.5003, 0.0538], ["Ga", 0.9997, 0.8329, 0.0533], ["Ga", 0.0019, 0.334, 0.0543], ["N", 0.0, 0.5, 0.067], ["N", 0.1667, 0.8333, 0.067], ["N", 0.0, 0.0, 0.067], ["N", 0.1667, 0.3333, 0.067], ["N", 0.3333, 0.6667, 0.067], ["N", 0.3333, 0.1667, 0.067], ["N", 0.5, 0.5, 0.067], ["N", 0.6667, 0.8333, 0.067], ["N", 0.5, 0.0, 0.067], ["N", 0.6667, 0.3333, 0.067], ["N", 0.8333, 0.6667, 0.067], ["N", 0.8333, 0.1667, 0.067], ["Ga", 0.0, 0.5, 0.1075], ["Ga", 0.1667, 0.8333, 0.1075], ["Ga", 0.0, 0.0, 0.1075], ["Ga", 0.1667, 0.3333, 0.1075], ["Ga", 0.3333, 0.6667, 0.1075], ["Ga", 0.3333, 0.1667, 0.1075], ["Ga", 0.5, 0.5, 0.1075], ["Ga", 0.6667, 0.8333, 0.1075], ["Ga", 0.5, 0.0, 0.1075], ["Ga", 0.6667, 0.3333, 0.1075], ["Ga", 0.8333, 0.6667, 0.1075], ["Ga", 0.8333, 0.1667, 0.1075], ["N", 0.1667, 0.6667, 0.1208], ["N", 0.3333, 1.0, 0.1208], ["N", 0.1667, 0.1667, 0.1208], ["N", 0.3333, 0.5, 0.1208], ["N", 0.5, 0.8333, 0.1208], ["N", 0.5, 0.3333, 0.1208], ["N", 0.6667, 0.6667, 0.1208], ["N", 0.8333, 1.0, 0.1208], ["N", 0.6667, 0.1667, 0.1208], ["N", 0.8333, 0.5, 0.1208], ["N", 0.0, 0.8333, 0.1208], ["N", 1.0, 0.3333, 0.1208], ["Ga", 0.1667, 0.6667, 0.1613], ["Ga", 0.3333, 1.0, 0.1613], ["Ga", 0.1667, 0.1667, 0.1613], ["Ga", 0.3333, 0.5, 0.1613], ["Ga", 0.5, 0.8333, 0.1613], ["Ga", 0.5, 0.3333, 0.1613], ["Ga", 0.6667, 0.6667, 0.1613], ["Ga", 0.8333, 1.0, 0.1613], ["Ga", 0.6667, 0.1667, 0.1613], ["Ga", 0.8333, 0.5, 0.1613], ["Ga", 0.0, 0.8333, 0.1613], ["Ga", 1.0, 0.3333, 0.1613], ["N", 0.0, 0.5, 0.1745], ["N", 0.1667, 0.8333, 0.1745], ["N", 0.0, 0.0, 0.1745], ["N", 0.1667, 0.3333, 0.1745], ["N", 0.3333, 0.6667, 0.1745], ["N", 0.3333, 0.1667, 0.1745], ["N", 0.5, 0.5, 0.1745], ["N", 0.6667, 0.8333, 0.1745], ["N", 0.5, 0.0, 0.1745], ["N", 0.6667, 0.3333, 0.1745], ["N", 0.8333, 0.6667, 0.1745], ["N", 0.8333, 0.1667, 0.1745], ["Ga", 0.0, 0.5, 0.2151], ["Ga", 0.1667, 0.8333, 0.2151], ["Ga", 0.0, 0.0, 0.2151], ["Ga", 0.1667, 0.3333, 0.2151], ["Ga", 0.3333, 0.6667, 0.2151], ["Ga", 0.3333, 0.1667, 0.2151], ["Ga", 0.5, 0.5, 0.2151], ["Ga", 0.6667, 0.8333, 0.2151], ["Ga", 0.5, 0.0, 0.2151], ["Ga", 0.6667, 0.3333, 0.2151], ["Ga", 0.8333, 0.6667, 0.2151], ["Ga", 0.8333, 0.1667, 0.2151], ["N", 0.1667, 0.6667, 0.2283], ["N", 0.3333, 1.0, 0.2283], ["N", 0.1667, 0.1667, 0.2283], ["N", 0.3333, 0.5, 0.2283], ["N", 0.5, 0.8333, 0.2283], ["N", 0.5, 0.3333, 0.2283], ["N", 0.6667, 0.6667, 0.2283], ["N", 0.8333, 1.0, 0.2283], ["N", 0.6667, 0.1667, 0.2283], ["N", 0.8333, 0.5, 0.2283], ["N", 0.0, 0.8333, 0.2283], ["N", 1.0, 0.3333, 0.2283], ["H", 0.3333, 1.0, 0.2494], ["H", 0.1667, 0.1667, 0.2494], ["H", 0.3333, 0.5, 0.2494], ["H", 0.5, 0.8333, 0.2494], ["H", 0.6667, 0.6667, 0.2494], ["H", 0.6667, 0.1667, 0.2494], ["H", 0.8333, 0.5, 0.2494], ["H", 0.0, 0.8333, 0.2494], ["H", 1.0, 0.3333, 0.2494], ["O", 0.7451, 0.051, 0.9204], ["O", 0.9874, 0.011, 0.9622], ["O", 0.3035, 0.0838, 0.8706], ["O", 0.3136, 0.1397, 0.9618], ["O", 0.8448, 0.6479, 0.619], ["O", 0.7319, 0.7874, 0.7168], ["O", 0.0673, 0.2737, 0.8056], ["Ga", 0.0128, 0.3345, 0.6339], ["Ga", 0.9173, 0.7558, 0.8472], ["O", 0.607, 0.8439, 0.8691], ["Ga", 0.6811, 0.6977, 0.9459], ["O", 0.6433, 0.3331, 0.8848], ["Ga", 0.5549, 0.9645, 0.9298], ["O", 0.724, 0.3786, 0.8236], ["O", 0.6179, 0.1823, 0.6703], ["O", 0.0791, 0.8247, 0.6672], ["Ga", 0.9833, 0.5177, 0.7483], ["O", 0.1589, 0.8513, 0.7667], ["O", 0.0431, 0.7477, 0.8694], ["Ga", 0.2137, 0.1927, 0.9367], ["Ga", 0.9835, 0.7351, 0.7816], ["Ga", 0.4393, 0.8851, 0.7307], ["Ga", 0.6786, 0.4994, 0.6323], ["Ga", 0.2185, 0.2238, 0.6468], ["O", 0.9661, 0.9479, 0.6178], ["La", 0.2442, 0.5471, 0.6948], ["O", 0.0784, 0.0678, 0.9131], ["La", 0.4845, 0.8423, 0.8251], ["O", 0.4446, 0.3583, 0.854], ["O", 0.875, 0.031, 0.7616], ["O", 0.3018, 0.1542, 0.6224], ["O", 0.1229, 0.476, 0.7493], ["O", 0.0309, 0.3834, 0.6704], ["O", 0.1885, 0.8158, 0.6172], ["Ga", 0.1234, 0.5162, 0.8914], ["Ga", 0.8361, 0.0287, 0.952], ["Ga", 0.4786, 0.1524, 0.9511], ["Ga", 0.7112, 0.0495, 0.7723], ["Ga", 0.6918, 0.102, 0.6915], ["O", 0.7302, 0.9985, 0.6649], ["O", 0.2677, 0.4888, 0.9085], ["O", 0.5042, 0.5905, 0.8854], ["La", 0.1101, 0.262, 0.76], ["O", 0.2615, 0.8369, 0.8222], ["O", 0.7346, 0.6172, 0.8552], ["Ga", 0.9508, 0.8026, 0.6429], ["Ga", 0.6412, 0.4218, 0.8521], ["O", 0.8801, 0.8954, 0.8608], ["Ga", 0.3192, 0.5913, 0.7647], ["O", 0.061, 0.6093, 0.9151], ["O", 0.2759, 0.6209, 0.9642], ["O", 0.6543, 0.4903, 0.669], ["O", 0.2753, 0.143, 0.6772], ["Ga", 0.0599, 0.3476, 0.8378], ["Ga", 0.4867, 0.4684, 0.6809], ["Ga", 0.8445, 0.9734, 0.6412], ["O", 0.7925, 0.4226, 0.7408], ["O", 0.8482, 0.1759, 0.7125], ["O", 0.9333, 0.5489, 0.7842], ["O", 0.8679, 0.1986, 0.8447], ["La", 0.8229, 0.3447, 0.9289], ["O", 0.1767, 0.2899, 0.8616], ["O", 0.1398, 0.261, 0.7113], ["O", 0.8082, 0.8121, 0.6622], ["Ga", 0.1695, 0.7176, 0.8495], ["O", 0.3154, 0.9304, 0.7139], ["Ga", 0.1385, 0.8434, 0.7281], ["O", 0.5088, 0.0276, 0.6195], ["O", 0.0792, 0.5084, 0.8525], ["O", 0.8455, 0.1877, 0.9653], ["Ga", 0.661, 0.1795, 0.6341], ["O", 0.8242, 0.6754, 0.96], ["Ga", 0.1955, 0.666, 0.6318], ["O", 0.8628, 0.7367, 0.7554], ["O", 0.4642, 0.7809, 0.9251], ["Ga", 0.3313, 0.5128, 0.9445], ["Ga", 0.1305, 0.6414, 0.9503], ["Ga", 0.725, 0.2082, 0.824], ["O", 0.5392, 0.0795, 0.8232], ["O", 0.5026, 0.0056, 0.9642], ["O", 0.5345, 0.529, 0.6185], ["O", 0.6369, 0.3117, 0.9619], ["O", 0.5143, 0.6629, 0.6721], ["O", 0.5722, 0.9249, 0.7046], ["Ga", 0.2066, 0.1332, 0.7112], ["Ga", 0.4488, 0.3605, 0.7499], ["O", 0.9751, 0.4883, 0.9647], ["La", 0.3143, 0.967, 0.6593], ["O", 0.7702, 0.7643, 0.9122], ["O", 0.3663, 0.6958, 0.7331], ["O", 0.5265, 0.981, 0.7626], ["O", 0.3526, 0.6591, 0.6168], ["Ga", 0.4569, 0.201, 0.8901], ["O", 0.2867, 0.7022, 0.8754], ["O", 0.2619, 0.711, 0.6664], ["O", 0.7769, 0.2329, 0.7855], ["O", 0.3692, 0.2934, 0.912], ["O", 0.7097, 0.9613, 0.8051], ["O", 0.1459, 0.8093, 0.9603], ["O", 0.834, 0.1957, 0.6198], ["O", 0.6736, 0.342, 0.6176], ["O", 0.3442, 0.439, 0.7617], ["Ga", 0.7363, 0.3829, 0.7792], ["O", 0.5291, 0.4569, 0.7174], ["O", 0.5469, 0.3213, 0.7755], ["O", 0.0324, 0.6541, 0.7209], ["O", 0.6647, 0.8394, 0.6183], ["O", 0.9797, 0.3317, 0.9005], ["O", 0.6871, 0.8542, 0.9636], ["O", 0.5012, 0.098, 0.9163], ["Ga", 0.9898, 0.2173, 0.6887], ["La", 0.933, 0.0194, 0.8139], ["Ga", 0.8774, 0.895, 0.7394], ["Ga", 0.3551, 0.4077, 0.884], ["Ga", 0.5146, 0.6792, 0.6334], ["La", 0.7877, 0.5959, 0.7118], ["O", 0.0169, 0.1338, 0.6578], ["O", 0.2015, 0.1102, 0.8133], ["Ga", 0.4467, 0.7225, 0.8898], ["La", 0.0141, 0.8278, 0.9194], ["O", 0.2128, 0.3321, 0.96], ["O", 0.1511, 0.3106, 0.6181], ["La", 0.3523, 0.0457, 0.7912], ["O", 0.0413, 0.5039, 0.618], ["O", 0.2933, 0.1803, 0.7456], ["O", 0.0544, 0.9572, 0.7221], ["O", 0.506, 0.5546, 0.9594], ["Ga", 0.6668, 0.8317, 0.6863], ["Ga", 0.6921, 0.7365, 0.8762], ["O", 0.9484, 0.8104, 0.8117], ["Ga", 0.2732, 0.1915, 0.8459], ["O", 0.3173, 0.4017, 0.6652], ["O", 0.3672, 0.6624, 0.7979], ["La", 0.9186, 0.1069, 0.8861]]}, "structure_after_r2scan": {"lattice_angstrom": [[9.567, 5.524, 0.0], [-9.567, 5.524, 0.0], [0.0, 0.0, 48.308]], "sites_fractional": [["Ga", 0.0061, 0.5003, 0.5807], ["Ga", 0.1741, 0.8327, 0.5804], ["Ga", 0.0026, 0.9966, 0.5811], ["Ga", 0.1704, 0.3309, 0.5807], ["Ga", 0.3403, 0.666, 0.5788], ["Ga", 0.3308, 0.1647, 0.5846], ["Ga", 0.5052, 0.5017, 0.5801], ["Ga", 0.6706, 0.8362, 0.5803], ["Ga", 0.4998, 0.0001, 0.5817], ["Ga", 0.6688, 0.3332, 0.5791], ["Ga", 0.8404, 0.6689, 0.5801], ["Ga", 0.8357, 0.17, 0.5805], ["N", 0.1718, 0.6647, 0.5668], ["N", 0.336, 0.0037, 0.568], ["N", 0.1673, 0.1636, 0.5679], ["N", 0.3373, 0.4971, 0.5671], ["N", 0.5037, 0.8363, 0.5671], ["N", 0.4992, 0.3314, 0.5684], ["N", 0.6729, 0.6692, 0.5671], ["N", 0.8377, 0.0037, 0.5681], ["N", 0.6688, 0.1665, 0.5673], ["N", 0.8387, 0.5002, 0.5675], ["N", 0.0062, 0.8327, 0.5674], ["N", 0.0036, 0.3331, 0.5675], ["Ga", 0.1671, 0.6666, 0.5268], ["Ga", 0.3339, 0.0014, 0.5278], ["Ga", 0.1672, 0.166, 0.5277], ["Ga", 0.3336, 0.4992, 0.5269], ["Ga", 0.5006, 0.8345, 0.527], ["Ga", 0.4985, 0.3321, 0.5277], ["Ga", 0.6675, 0.6671, 0.527], ["Ga", 0.8342, 0.0008, 0.5274], ["Ga", 0.6666, 0.166, 0.5271], ["Ga", 0.8345, 0.5003, 0.527], ["Ga", 0.0011, 0.8335, 0.5271], ["Ga", 0.0006, 0.3333, 0.5272], ["N", 0.0, 0.5, 0.5138], ["N", 0.1667, 0.8333, 0.5138], ["N", 0.0, 0.0, 0.5138], ["N", 0.1667, 0.3333, 0.5138], ["N", 0.3333, 0.6667, 0.5138], ["N", 0.3333, 0.1667, 0.5138], ["N", 0.5, 0.5, 0.5138], ["N", 0.6667, 0.8333, 0.5138], ["N", 0.5, 0.0, 0.5138], ["N", 0.6667, 0.3333, 0.5138], ["N", 0.8333, 0.6667, 0.5138], ["N", 0.8333, 0.1667, 0.5138], ["Ga", 0.0, 0.5, 0.4733], ["Ga", 0.1667, 0.8333, 0.4733], ["Ga", 0.0, 0.0, 0.4733], ["Ga", 0.1667, 0.3333, 0.4733], ["Ga", 0.3333, 0.6667, 0.4733], ["Ga", 0.3333, 0.1667, 0.4733], ["Ga", 0.5, 0.5, 0.4733], ["Ga", 0.6667, 0.8333, 0.4733], ["Ga", 0.5, 0.0, 0.4733], ["Ga", 0.6667, 0.3333, 0.4733], ["Ga", 0.8333, 0.6667, 0.4733], ["Ga", 0.8333, 0.1667, 0.4733], ["N", 0.1667, 0.6667, 0.46], ["N", 0.3333, 1.0, 0.46], ["N", 0.1667, 0.1667, 0.46], ["N", 0.3333, 0.5, 0.46], ["N", 0.5, 0.8333, 0.46], ["N", 0.5, 0.3333, 0.46], ["N", 0.6667, 0.6667, 0.46], ["N", 0.8333, 1.0, 0.46], ["N", 0.6667, 0.1667, 0.46], ["N", 0.8333, 0.5, 0.46], ["N", 0.0, 0.8333, 0.46], ["N", 1.0, 0.3333, 0.46], ["Ga", 0.1667, 0.6667, 0.4195], ["Ga", 0.3333, 1.0, 0.4195], ["Ga", 0.1667, 0.1667, 0.4195], ["Ga", 0.3333, 0.5, 0.4195], ["Ga", 0.5, 0.8333, 0.4195], ["Ga", 0.5, 0.3333, 0.4195], ["Ga", 0.6667, 0.6667, 0.4195], ["Ga", 0.8333, 1.0, 0.4195], ["Ga", 0.6667, 0.1667, 0.4195], ["Ga", 0.8333, 0.5, 0.4195], ["Ga", 0.0, 0.8333, 0.4195], ["Ga", 1.0, 0.3333, 0.4195], ["N", 0.0, 0.5, 0.4063], ["N", 0.1667, 0.8333, 0.4063], ["N", 0.0, 0.0, 0.4063], ["N", 0.1667, 0.3333, 0.4063], ["N", 0.3333, 0.6667, 0.4063], ["N", 0.3333, 0.1667, 0.4063], ["N", 0.5, 0.5, 0.4063], ["N", 0.6667, 0.8333, 0.4063], ["N", 0.5, 0.0, 0.4063], ["N", 0.6667, 0.3333, 0.4063], ["N", 0.8333, 0.6667, 0.4063], ["N", 0.8333, 0.1667, 0.4063], ["Ga", 0.0, 0.5, 0.3658], ["Ga", 0.1667, 0.8333, 0.3658], ["Ga", 0.0, 0.0, 0.3658], ["Ga", 0.1667, 0.3333, 0.3658], ["Ga", 0.3333, 0.6667, 0.3658], ["Ga", 0.3333, 0.1667, 0.3658], ["Ga", 0.5, 0.5, 0.3658], ["Ga", 0.6667, 0.8333, 0.3658], ["Ga", 0.5, 0.0, 0.3658], ["Ga", 0.6667, 0.3333, 0.3658], ["Ga", 0.8333, 0.6667, 0.3658], ["Ga", 0.8333, 0.1667, 0.3658], ["N", 0.1667, 0.6667, 0.3525], ["N", 0.3333, 1.0, 0.3525], ["N", 0.1667, 0.1667, 0.3525], ["N", 0.3333, 0.5, 0.3525], ["N", 0.5, 0.8333, 0.3525], ["N", 0.5, 0.3333, 0.3525], ["N", 0.6667, 0.6667, 0.3525], ["N", 0.8333, 1.0, 0.3525], ["N", 0.6667, 0.1667, 0.3525], ["N", 0.8333, 0.5, 0.3525], ["N", 0.0, 0.8333, 0.3525], ["N", 1.0, 0.3333, 0.3525], ["H", 0.3333, 1.0, 0.3314], ["H", 0.1667, 0.1667, 0.3314], ["H", 0.3333, 0.5, 0.3314], ["H", 0.5, 0.8333, 0.3314], ["H", 0.6667, 0.6667, 0.3314], ["H", 0.6667, 0.1667, 0.3314], ["H", 0.8333, 0.5, 0.3314], ["H", 0.0, 0.8333, 0.3314], ["H", 1.0, 0.3333, 0.3314], ["Ga", 0.9929, 0.496, 0.002], ["Ga", 0.1626, 0.8341, 0.9987], ["Ga", 0.9932, 0.9985, 0.9998], ["Ga", 0.1665, 0.3307, 0.9984], ["Ga", 0.3245, 0.6625, 0.0015], ["Ga", 0.3252, 0.1642, 0.0007], ["Ga", 0.4991, 0.5054, 0.9987], ["Ga", 0.665, 0.8346, 0.0019], ["Ga", 0.4999, 0.9986, 0.0017], ["Ga", 0.6614, 0.3327, 0.9996], ["Ga", 0.8325, 0.6665, 0.998], ["Ga", 0.833, 0.1736, 0.0023], ["N", 0.1611, 0.6679, 0.0138], ["N", 0.3306, 0.9991, 0.0129], ["N", 0.1612, 0.1646, 0.0132], ["N", 0.3313, 0.4981, 0.0129], ["N", 0.4944, 0.8291, 0.0133], ["N", 0.4938, 0.3351, 0.012], ["N", 0.6657, 0.6668, 0.013], ["N", 0.8297, 0.0025, 0.0144], ["N", 0.6634, 0.1687, 0.0144], ["N", 0.8259, 0.4987, 0.0134], ["N", 0.997, 0.8335, 0.0126], ["N", 0.0054, 0.3358, 0.0139], ["Ga", 0.1658, 0.6675, 0.0539], ["Ga", 0.3322, 0.9994, 0.0536], ["Ga", 0.1656, 0.1666, 0.0536], ["Ga", 0.3331, 0.499, 0.0535], ["Ga", 0.4993, 0.8327, 0.054], ["Ga", 0.4994, 0.3341, 0.0531], ["Ga", 0.6669, 0.6661, 0.0534], ["Ga", 0.8335, 0.0005, 0.0542], ["Ga", 0.6664, 0.1675, 0.0542], ["Ga", 0.8318, 0.5001, 0.0536], ["Ga", 0.9995, 0.833, 0.0531], ["Ga", 0.0018, 0.3339, 0.054], ["N", 0.0, 0.5, 0.067], ["N", 0.1667, 0.8333, 0.067], ["N", 0.0, 0.0, 0.067], ["N", 0.1667, 0.3333, 0.067], ["N", 0.3333, 0.6667, 0.067], ["N", 0.3333, 0.1667, 0.067], ["N", 0.5, 0.5, 0.067], ["N", 0.6667, 0.8333, 0.067], ["N", 0.5, 0.0, 0.067], ["N", 0.6667, 0.3333, 0.067], ["N", 0.8333, 0.6667, 0.067], ["N", 0.8333, 0.1667, 0.067], ["Ga", 0.0, 0.5, 0.1075], ["Ga", 0.1667, 0.8333, 0.1075], ["Ga", 0.0, 0.0, 0.1075], ["Ga", 0.1667, 0.3333, 0.1075], ["Ga", 0.3333, 0.6667, 0.1075], ["Ga", 0.3333, 0.1667, 0.1075], ["Ga", 0.5, 0.5, 0.1075], ["Ga", 0.6667, 0.8333, 0.1075], ["Ga", 0.5, 0.0, 0.1075], ["Ga", 0.6667, 0.3333, 0.1075], ["Ga", 0.8333, 0.6667, 0.1075], ["Ga", 0.8333, 0.1667, 0.1075], ["N", 0.1667, 0.6667, 0.1208], ["N", 0.3333, 1.0, 0.1208], ["N", 0.1667, 0.1667, 0.1208], ["N", 0.3333, 0.5, 0.1208], ["N", 0.5, 0.8333, 0.1208], ["N", 0.5, 0.3333, 0.1208], ["N", 0.6667, 0.6667, 0.1208], ["N", 0.8333, 1.0, 0.1208], ["N", 0.6667, 0.1667, 0.1208], ["N", 0.8333, 0.5, 0.1208], ["N", 0.0, 0.8333, 0.1208], ["N", 1.0, 0.3333, 0.1208], ["Ga", 0.1667, 0.6667, 0.1613], ["Ga", 0.3333, 1.0, 0.1613], ["Ga", 0.1667, 0.1667, 0.1613], ["Ga", 0.3333, 0.5, 0.1613], ["Ga", 0.5, 0.8333, 0.1613], ["Ga", 0.5, 0.3333, 0.1613], ["Ga", 0.6667, 0.6667, 0.1613], ["Ga", 0.8333, 1.0, 0.1613], ["Ga", 0.6667, 0.1667, 0.1613], ["Ga", 0.8333, 0.5, 0.1613], ["Ga", 0.0, 0.8333, 0.1613], ["Ga", 1.0, 0.3333, 0.1613], ["N", 0.0, 0.5, 0.1745], ["N", 0.1667, 0.8333, 0.1745], ["N", 0.0, 0.0, 0.1745], ["N", 0.1667, 0.3333, 0.1745], ["N", 0.3333, 0.6667, 0.1745], ["N", 0.3333, 0.1667, 0.1745], ["N", 0.5, 0.5, 0.1745], ["N", 0.6667, 0.8333, 0.1745], ["N", 0.5, 0.0, 0.1745], ["N", 0.6667, 0.3333, 0.1745], ["N", 0.8333, 0.6667, 0.1745], ["N", 0.8333, 0.1667, 0.1745], ["Ga", 0.0, 0.5, 0.2151], ["Ga", 0.1667, 0.8333, 0.2151], ["Ga", 0.0, 0.0, 0.2151], ["Ga", 0.1667, 0.3333, 0.2151], ["Ga", 0.3333, 0.6667, 0.2151], ["Ga", 0.3333, 0.1667, 0.2151], ["Ga", 0.5, 0.5, 0.2151], ["Ga", 0.6667, 0.8333, 0.2151], ["Ga", 0.5, 0.0, 0.2151], ["Ga", 0.6667, 0.3333, 0.2151], ["Ga", 0.8333, 0.6667, 0.2151], ["Ga", 0.8333, 0.1667, 0.2151], ["N", 0.1667, 0.6667, 0.2283], ["N", 0.3333, 1.0, 0.2283], ["N", 0.1667, 0.1667, 0.2283], ["N", 0.3333, 0.5, 0.2283], ["N", 0.5, 0.8333, 0.2283], ["N", 0.5, 0.3333, 0.2283], ["N", 0.6667, 0.6667, 0.2283], ["N", 0.8333, 1.0, 0.2283], ["N", 0.6667, 0.1667, 0.2283], ["N", 0.8333, 0.5, 0.2283], ["N", 0.0, 0.8333, 0.2283], ["N", 1.0, 0.3333, 0.2283], ["H", 0.3333, 1.0, 0.2494], ["H", 0.1667, 0.1667, 0.2494], ["H", 0.3333, 0.5, 0.2494], ["H", 0.5, 0.8333, 0.2494], ["H", 0.6667, 0.6667, 0.2494], ["H", 0.6667, 0.1667, 0.2494], ["H", 0.8333, 0.5, 0.2494], ["H", 0.0, 0.8333, 0.2494], ["H", 1.0, 0.3333, 0.2494], ["O", 0.7418, 0.0488, 0.9198], ["O", 0.983, 0.0109, 0.962], ["O", 0.3113, 0.101, 0.8652], ["O", 0.3126, 0.1408, 0.9616], ["O", 0.8455, 0.651, 0.6187], ["O", 0.7428, 0.7899, 0.7169], ["O", 0.0593, 0.2735, 0.8061], ["Ga", 0.014, 0.3268, 0.6361], ["Ga", 0.9219, 0.7633, 0.8479], ["O", 0.6038, 0.8407, 0.8684], ["Ga", 0.6799, 0.6966, 0.9456], ["O", 0.6396, 0.335, 0.8843], ["Ga", 0.5518, 0.9667, 0.929], ["O", 0.7258, 0.3818, 0.824], ["O", 0.6055, 0.1717, 0.6698], ["O", 0.0725, 0.8112, 0.6678], ["Ga", 0.9953, 0.5181, 0.7505], ["O", 0.1707, 0.8591, 0.768], ["O", 0.0476, 0.7557, 0.8705], ["Ga", 0.2152, 0.1953, 0.9361], ["Ga", 0.995, 0.7411, 0.7828], ["Ga", 0.4429, 0.8868, 0.7312], ["Ga", 0.6817, 0.5004, 0.6322], ["Ga", 0.2242, 0.2291, 0.647], ["O", 0.9716, 0.9547, 0.6185], ["La", 0.2476, 0.5516, 0.696], ["O", 0.0813, 0.0682, 0.9129], ["La", 0.4827, 0.8401, 0.8246], ["O", 0.4497, 0.3804, 0.8521], ["O", 0.8831, 0.0365, 0.7618], ["O", 0.3052, 0.1575, 0.6222], ["O", 0.129, 0.4679, 0.7519], ["O", 0.0346, 0.3912, 0.6722], ["O", 0.189, 0.8123, 0.6175], ["Ga", 0.1234, 0.5169, 0.8912], ["Ga", 0.8311, 0.0267, 0.9515], ["Ga", 0.4773, 0.1548, 0.9501], ["Ga", 0.7188, 0.0567, 0.7715], ["Ga", 0.6843, 0.0958, 0.691], ["O", 0.724, 0.9955, 0.6644], ["O", 0.2642, 0.4849, 0.9086], ["O", 0.5106, 0.5938, 0.8896], ["La", 0.139, 0.2594, 0.7636], ["O", 0.2631, 0.838, 0.823], ["O", 0.7396, 0.6225, 0.8559], ["Ga", 0.9513, 0.8043, 0.6433], ["Ga", 0.6425, 0.4279, 0.8518], ["O", 0.8803, 0.8993, 0.8615], ["Ga", 0.3203, 0.5893, 0.766], ["O", 0.0611, 0.6103, 0.915], ["O", 0.2746, 0.6193, 0.9642], ["O", 0.6659, 0.4982, 0.6689], ["O", 0.26, 0.1311, 0.6762], ["Ga", 0.0557, 0.3522, 0.8377], ["Ga", 0.499, 0.4767, 0.6814], ["Ga", 0.8468, 0.9801, 0.6415], ["O", 0.8054, 0.4296, 0.742], ["O", 0.838, 0.1776, 0.7125], ["O", 0.945, 0.5549, 0.786], ["O", 0.8656, 0.1986, 0.8453], ["La", 0.824, 0.3504, 0.9283], ["O", 0.179, 0.2997, 0.8607], ["O", 0.1324, 0.2527, 0.7137], ["O", 0.8151, 0.8219, 0.6625], ["Ga", 0.1684, 0.718, 0.8498], ["O", 0.3216, 0.9337, 0.714], ["Ga", 0.1479, 0.8462, 0.7296], ["O", 0.5072, 0.026, 0.619], ["O", 0.0695, 0.5098, 0.8529], ["O", 0.8421, 0.1864, 0.9649], ["Ga", 0.6582, 0.1766, 0.6341], ["O", 0.82, 0.671, 0.9601], ["Ga", 0.1939, 0.6614, 0.6324], ["O", 0.8745, 0.7405, 0.7562], ["O", 0.4559, 0.7833, 0.9249], ["Ga", 0.3308, 0.5129, 0.9442], ["Ga", 0.1317, 0.6427, 0.9499], ["Ga", 0.7242, 0.21, 0.8244], ["O", 0.5399, 0.0802, 0.8237], ["O", 0.5035, 0.0098, 0.9637], ["O", 0.5361, 0.5289, 0.6187], ["O", 0.6359, 0.3122, 0.9615], ["O", 0.5202, 0.6641, 0.6723], ["O", 0.5744, 0.9192, 0.7054], ["Ga", 0.2073, 0.1336, 0.7111], ["Ga", 0.4662, 0.3683, 0.7491], ["O", 0.9757, 0.4904, 0.9646], ["La", 0.3115, 0.9629, 0.6595], ["O", 0.7739, 0.7702, 0.9127], ["O", 0.3644, 0.698, 0.735], ["O", 0.5325, 0.9878, 0.7626], ["O", 0.3543, 0.6588, 0.6171], ["Ga", 0.4538, 0.2004, 0.8884], ["O", 0.2858, 0.695, 0.8749], ["O", 0.2665, 0.7118, 0.6665], ["O", 0.778, 0.2352, 0.7863], ["O", 0.3687, 0.2923, 0.9111], ["O", 0.7067, 0.9592, 0.804], ["O", 0.1463, 0.8099, 0.9603], ["O", 0.8336, 0.195, 0.6201], ["O", 0.6736, 0.341, 0.6178], ["O", 0.3638, 0.4488, 0.7613], ["Ga", 0.7455, 0.3892, 0.7798], ["O", 0.5491, 0.4649, 0.7173], ["O", 0.5561, 0.325, 0.7758], ["O", 0.0498, 0.6556, 0.723], ["O", 0.6668, 0.8385, 0.6182], ["O", 0.9781, 0.3337, 0.901], ["O", 0.6845, 0.8519, 0.9635], ["O", 0.4913, 0.0946, 0.9153], ["Ga", 0.988, 0.2238, 0.691], ["La", 0.926, 0.0201, 0.8138], ["Ga", 0.8842, 0.8972, 0.7403], ["Ga", 0.3591, 0.4133, 0.8838], ["Ga", 0.517, 0.6802, 0.6337], ["La", 0.807, 0.6028, 0.7116], ["O", 0.0123, 0.1499, 0.6575], ["O", 0.2159, 0.1389, 0.8085], ["Ga", 0.4477, 0.7234, 0.89], ["La", 0.0142, 0.8299, 0.9192], ["O", 0.213, 0.3323, 0.9599], ["O", 0.1588, 0.3166, 0.6187], ["La", 0.364, 0.0565, 0.7909], ["O", 0.0421, 0.4981, 0.6187], ["O", 0.3112, 0.188, 0.7437], ["O", 0.0622, 0.9579, 0.7234], ["O", 0.5046, 0.5545, 0.9594], ["Ga", 0.6727, 0.8327, 0.6869], ["Ga", 0.6933, 0.7387, 0.8768], ["O", 0.9581, 0.8194, 0.8125], ["Ga", 0.2802, 0.2152, 0.8421], ["O", 0.3234, 0.4, 0.6677], ["O", 0.3605, 0.6507, 0.8002], ["La", 0.9205, 0.1099, 0.8859]]}, "definitions": "The barrier for holes is the channel's valence edge less the insulator's, and that for electrons is the insulator's conduction edge less the channel's. By our own rule, the glass's valence edge passes over one filled level for every 20 anions, which in oxides usually puts it 0.2 to 0.7 eV under the highest, and with nitrogen can put it further. Its conduction edge passes over up to as many empty levels that are spread over fewer than ten atoms.", "run_times": ["r²SCAN and HSE06 on the channel's crystal (4 atoms): 11 s on 16 vCPUs (Intel Xeon).", "melt, quench and vibrations of the glass with PET-MAD, 6 runs (115 atoms): 2,805 to 3,115 s each on 4 vCPUs (AMD EPYC).", "r²SCAN relaxation of the glass in the DFT code, 6 runs (115 atoms): 160 to 260 s each on 16 vCPUs (AMD EPYC, Intel Xeon).", "levels of the glass in the DFT code, once with HSE06 and twice with dielectric-dependent PBE0, 6 runs (115 atoms): 448 to 508 s each on 16 vCPUs (AMD EPYC).", "melt and quench of the insulator on the channel with PET-MAD, 10 runs (302 atoms): 1,049 to 3,264 s each on 16 vCPUs (AMD EPYC, Intel Xeon).", "r²SCAN relaxation of the stack in the DFT code, 10 runs (392 atoms): 477 to 1,492 s each on 16 vCPUs (AMD EPYC, Intel Xeon)."]}